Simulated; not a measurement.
{"property": "adsorption energy", "adsorbate": "H2O", "adsorbate_name": "water", "adsorbate_formula": "H2O", "surface": "bare W(110)", "series": ["Adsorption of the hydrides of C, N, O and F on bare W(110), changing the element", "Adsorption of the hydrides of group 16 on bare W(110), changing the element", "Adsorption of water and the alcohols, ROH, on bare W(110), changing the group R", "Adsorption of OHx on bare W(110), changing the number of H", "Adsorption of oxidants on bare W(110), changing the oxidant", "Adsorption of H2O on the close-packed faces of bare metals, changing the metal", "Adsorption of H2O on the metals, nitrides and oxides that meet in selective deposition, changing the surface"], "definition": "The energy of the slab with one adsorbate, less those of the relaxed clean slab and the free adsorbate, so that a negative one means binding. It has no zero-point, thermal or spin–orbit term.", "method": "Plane-wave PAW DFT, with a dipole correction and Gaussian smearing of 0.2 eV, extrapolated to none. r²SCAN+rVV10 relaxed the slabs at a cutoff of 570 eV with a Γ-centred 3×3 mesh. rev-vdW-DF2, vdW-DF2 and RPBE each relaxed the lowest structure and its references again, with no search of its own (so a looser form may be lower in it) and with the slab scaled to its own lattice, at 510 eV (570 for vdW-DF2). The free adsorbate is in a box, at Γ with 0.01 eV of smearing. The DFT code's cutoffs are the middle of a smooth edge, and its single points have its search for lower electronic states. The slab's runs have no spin.", "slab": "The slab was cut from the bulk crystal, with 4 atomic layers. The lowest 2 are held at the bulk's places. Its cell has 64 W, and one adsorbate on one side, which is 0.88 per nm².", "search": "The learned potential PET-MAD with D3 and another learned potential proposed poses from 208 starts and 40 further moves. DFT took a few steps in 10 trials, and went on to relax 4. The search was for the whole molecule, and didn't look for its reactions, whose products may lie much lower. Starts were put in contact, so a barrier may lie between the gas and a structure here.", "known_errors": "Against 16 measured energies of NH₃ and small organic molecules on Cu, Ag, Au and Pt, r²SCAN+rVV10 failed our check. It missed them by 0.22 eV on average (31% of their mean), always binding too strongly, and changes between like cases by 0.22 eV (42%). The other methods' errors in the energies were 11% in rev-vdW-DF2, 34% in vdW-DF2 and 55% in RPBE (4 cases). Against the RPA on its own structures, on Cu, Ru, Mo and TiN, r²SCAN+rVV10 bound molecules more strongly by 0.42 eV on average (44%, in 38 cases), and atoms and radicals by 0.45 eV (12%, in 17). rev-vdW-DF2 did so by 21% and 13%. In 70 random cases, two searches that were at least as thorough as this one differed by over 0.05 eV in five (by up to 1.2 eV, or about 50%), and in a sixth only one of them found a minimum with the molecule whole. So a lower structure is missed in a few per cent or more. In 25 cases, 1.3 to 2 times the area moved the energy by 0.02 eV on average (1%), and 0.19 at most. On ten metallic faces two more held layers moved CO's and O's energies by 0.06 eV on average (2%), and by 0.13 at most.", "adsorption_energy_eV": {"r²SCAN+rVV10": -0.86, "rev-vdW-DF2": -0.72, "vdW-DF2": -0.52, "RPBE": -0.35}, "agreement": "The 4 functionals agree on the sign. They span 0.51 eV, or 59% of r²SCAN+rVV10's value.", "log10_of_the_desorption_rate_per_s": {"about": "Only an estimate, which takes the binding energy for the barrier. Its prefactor of 1e15 per second is assumed, and could be off by two or three powers of ten. Each 0.1 eV of error in the energy is about another, and r²SCAN+rVV10 mostly binds too strongly, so the true rate is probably higher, and may lie outside the range. A reaction may come first.", "150 °C": {"r²SCAN+rVV10": 5, "range_over_the_functionals": [5, 11]}, "300 °C": {"r²SCAN+rVV10": 7, "range_over_the_functionals": [7, 12]}}, "in_r²SCAN+rVV10": {"geometry": {"about": "A bond here is a distance within 0.4 Å of the sum of two covalent radii, or 0.3 Å with H.", "binding": "Its O is bonded to 1 W of the surface.", "bonds_to_the_surface": {"adsorbate O (which had bonds to 2 H) to surface W": {"ang": [2.26], "bond_index_ICOBI": [0.29]}}, "height_of_its_lowest_O_over_the_outermost_W_ang": 2.36, "its_most_changed_bonds_free_and_adsorbed_ang": {"O–H": [[0.96, 0.969], [0.96, 0.969]]}, "angles_free_and_adsorbed_deg": {"at its bonded O": [[104.4], [107.7]]}, "largest_move_in_the_slab_but_for_H_ang": {"W": 0.1}, "shortest_distance_to_its_periodic_images_ang": 10.11}, "parts_of_the_energy_eV": {"straining_the_slab": 0.08, "straining_the_adsorbate": 0.01, "joining_the_two_in_those_shapes": -0.95}, "rVV10's_term_within_the_whole_eV": -0.15, "bader_charges_e": {"net_on_the_adsorbate's_atoms": 0.01, "at_its_closest_bonds_before_and_after": {"adsorbate O (which had bonds to 2 H)": [-1.14, -1.21], "surface W": [-0.06, 0.2]}}, "dipole_of_the_free_adsorbate_debye": 1.84, "work_function_clean_and_covered_eV": [4.99, 4.42], "d_band_centre_of_the_clean_site_from_the_fermi_level_eV": {"W": 0.0}, "vibrations": {"about": "Harmonic and unscaled. The slab is fixed. Modes against the surface are rough, and those under 100 cm⁻¹ aren't listed.", "free_per_cm": [3914, 3808, 1639], "adsorbed_per_cm": [3753, 3646, 1565, 577, 461, 292, 156, 102, 100], "change_of_zero_point_energy_on_adsorption_eV": 0.08}, "other_relaxed_structures": [{"binding": "Its O is bonded to 2 W of the surface.", "closest_bonds": ["adsorbate O (which had bonds to 2 H) to surface W, 2.41 Å", "adsorbate O (which had bonds to 2 H) to surface W, 2.41 Å"], "energy_from_the_same_zero_eV": -0.69}], "structure": {"about": "In Å, from the slab's nearest atom, with z along the outward normal.", "cell_ang": [[10.951, 0.0, 0.0], [-3.65, 10.325, 0.0], [0.0, 0.0, 24.0]], "adsorbate": ["O -0.03 0.01 2.26", "H 0.81 0.36 2.58", "H -0.11 -0.90 2.57"], "nearest_atoms_of_the_slab": ["W 0.00 0.00 0.00", "W 0.91 -2.60 -0.12", "W 2.75 0.01 -0.12", "W -1.83 -2.60 -0.10", "W -2.75 -0.01 -0.11", "W -0.90 2.59 -0.11", "W 1.84 2.59 -0.10", "W -0.91 -1.29 -2.26", "W 0.92 1.29 -2.26", "W 3.65 -2.58 -0.10"]}}, "as_the_other_functionals_relaxed_it": {"rev-vdW-DF2": {"lattice_longer_by_percent": 0.3, "bond_from_its_O_to_W_ang": 2.29}, "vdW-DF2": {"lattice_longer_by_percent": 2.7, "bond_from_its_O_to_W_ang": 2.39}, "RPBE": {"lattice_longer_by_percent": 1.1, "bond_from_its_O_to_W_ang": 2.37}}, "orbital_levels_from_the_vacuum_eV": {"about": "An empty level within 1.2 eV of the vacuum is left out.", "r²SCAN+rVV10": {"free_adsorbate": {"highest_filled": -7.59}}}, "runs_below": "They are those on the slab with its adsorbate, and any that ran out of memory. The references' had like inputs, and are left out with their warnings. The first steps were stopped after six on purpose, which the DFT code can call a failure.", "run_times": ["relaxations with a learned potential, and not DFT, 2 runs (67 atoms): 3 to 16 s each on one shared H100.", "anneals by molecular dynamics, and relaxations with a learned potential, and not DFT (67 atoms): 43 s on one shared H100.", "search for poses with the learned potential PET-MAD-S 1.6.0 and D3 (67 atoms): 455 s on 16 vCPUs (AMD EPYC).", "r²SCAN+rVV10 first steps from several poses in the DFT code, 3 runs (67 atoms): 493 to 921 s each on 8 vCPUs (AMD EPYC).", "r²SCAN+rVV10 relaxation, 3 runs (67 atoms): 276 to 386 s each on 8 vCPUs (AMD EPYC).", "r²SCAN+rVV10 forces at displaced structures, for vibrations, in the DFT code (67 atoms): 1,428 s on 8 vCPUs (AMD EPYC).", "r²SCAN+rVV10 single point, 2 runs (67 atoms): 308 to 479 s each on 8 vCPUs (AMD EPYC).", "rev-vdW-DF2 relaxation (67 atoms): 320 s on 8 vCPUs (AMD EPYC).", "rev-vdW-DF2 single point (67 atoms): 78 s on 8 vCPUs (AMD EPYC).", "vdW-DF2 relaxation (67 atoms): 271 s on 8 vCPUs (AMD EPYC).", "vdW-DF2 single point (67 atoms): 78 s on 8 vCPUs (AMD EPYC).", "RPBE relaxation (67 atoms): 205 s on 8 vCPUs (AMD EPYC).", "RPBE single point (67 atoms): 68 s on 8 vCPUs (AMD EPYC)."]}